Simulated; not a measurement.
{"formula": "PtTlH4", "space_group": "C2/c", "property": "Bader charges", "method": {"name": "r²SCAN, with Bader's analysis of the density", "program": "our DFT code", "known_error": "In our tests on over 100 crystals, our DFT code's and VASP's mean charges of an element differed by 0.01 e in the median, and by about 0.3 e at most, in perchlorates, where our DFT code's match a calculation with all the electrons."}, "notes": ["Sites are numbered by element in the order of the structure's list, and are given only where an element's atoms differ by 0.05 e or more.", "A Bader charge is not an oxidation state: in a salt it's usually smaller, and in an alloy it also counts how the atoms share the space.", "Our own script averages the atoms' charges, and gives any maximum of the density on a bond between two like atoms of a non-metal or metalloid to those atoms.", "Electrons between the atoms, as in an electride, count as an atom's unless the density has a maximum there.", "The values leave out spin–orbit coupling."], "caution": "The crystal's structure or ground state is in some doubt; see the notes after the results.", "structure": {"cell": {"a": 5.739, "b": 11.192, "c": 5.415, "beta": 103.51}, "sites": [["Pt", "4e", 0, 0.0265, 0.25], ["Tl", "4e", 0, 0.353, 0.25], ["H", "8f", 0.0112, 0.102, 0.988], ["H", "8f", 0.2057, 0.4629, 0.675]], "relaxed_in": "r²SCAN", "starting_structure": "a calculated one from the Alexandria database"}, "values": {"mean_charges_e": {"Pt": 0.1, "Tl": 0.62, "H": -0.18}, "charges_of_unlike_sites_e": {"H1": -0.12, "H2": -0.24}, "mean_basin_volumes_Å3": {"Pt": 20.7, "Tl": 34.2, "H": 7.2}}, "ground_state": {"method": "r²SCAN", "program": "our DFT code", "energy_above_hull_meV_per_atom": 75, "magnetic_order": "none"}, "notes_on_the_results": {"notes": ["The remaining notes are on the crystal's structure and ground state.", "The crystal's relaxation moved far from the starting structure."]}, "run_times": {"this_property": ["Our DFT code, r²SCAN single point with Bader charges (12 atoms, 540 k-points): 13 s on 16 vCPUs (Intel Xeon)."]}}